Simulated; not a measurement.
{"formula": "Cu3N", "space_group": "Pm-3m", "property": "the optical frequencies, with the atoms that move in each", "method": {"name": "lattice dynamics at Γ, starting from the crystal as relaxed in r²SCAN0", "program": "our DFT code", "run_in": "r²SCAN0", "as_run": ["Our DFT code calculated the vibrations at Γ by perturbation theory in r²SCAN0, for the relaxed crystal."], "in_general": "The harmonic frequencies at the zone centre of the primitive cell are calculated in the ground state's own method and magnetic order, for a metal or an insulator. They leave out the longitudinal shift, anharmonicity and the rest of the zone, so they can't show that a crystal is stable. Against 15 or more crystals' measurements, r²SCAN's and HSE06's highest frequency was typically 2 or 3% off, more if soft. Our DFT code gives the force constants, or VASP the forces on displaced atoms, from which our own scripts take them. The scripts impose the crystal's symmetry and the acoustic sum rule, and find the modes."}, "notes": ["Our DFT code calculated the vibrations at Γ by perturbation theory in r²SCAN0, for the relaxed crystal."], "structure": {"cell": {"a": 3.797}, "sites": [["Cu", "3c", 0, 0.5, 0.5], ["N", "1b", 0.5, 0.5, 0.5]], "relaxed_in": "r²SCAN0", "starting_structure": "a measured one from the Crystallography Open Database"}, "values": {"lowest_optical_vibration_at_Γ_in_cm⁻¹": 108, "highest_vibration_at_Γ_without_the_longitudinal_shift_in_cm⁻¹": 684}, "notes_on_the_results": {"notes": ["Optical vibrations at Γ in cm⁻¹, each with the element that has the largest share of its kinetic energy: 108 (×3, 100% Cu), 181 (×3, 91% Cu), 684 (×3, 84% N). In a polar crystal these are the transverse frequencies.", "Each element's frequency in cm⁻¹, if one of its atoms moved in every primitive cell, all in step, with the other atoms held, as a root mean square over sites and directions: Cu 196 and N 630. That leaves out the forces between an atom and its own copies, the nearest 3.8 Å away, so an atom that moved alone could be far faster. The root mean square of all the frequencies at Γ, with the three acoustic ones as zero, is 358 cm⁻¹."]}, "run_times": {"this_calculation": ["Our DFT code, r²SCAN0 DFPT Γ-point phonons with their ground state (4 atoms, 500 k-points): 3.0 min on 16 vCPUs (AMD EPYC)."]}}